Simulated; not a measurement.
{"title": "Cl* + H* → HCl(g), at neighbouring atoms of two dimers in one row (Si–Cl and Si–H) on Si(001)-2×1, with one As atom just under the site", "sort": "recombinative desorption", "process": "epitaxy on Si from the vapour, or its doping, pretreatment or contamination", "equation": "Cl* + H* → HCl(g)", "surface": "Si(001)-2×1, with one As atom just under the site: rows of dimers, eight to a cell. It is clean but for the reacting site. The site is neighbouring atoms of two dimers in one row (Si and Si), of which the first bears Cl and the second H. In the equation, * marks a group on the surface.", "series": [{"series": "recombinative desorption, as a guest atom changes (reaction: Cl* + H* → HCl(g); crystal: Si; face: (001)-2×1; cover of the other sites: none; at neighbouring atoms of two dimers in one row (Si–Cl and Si–H))", "what_changes": "a guest atom", "here": "with one As atom just under the site"}, {"series": "recombinative desorption, as the reaction changes (crystal: Si; face: (001)-2×1; cover of the other sites: none; site: neighbouring atoms of two dimers in one row; a guest atom: with one As atom just under the site)", "what_changes": "the reaction", "here": "Cl* + H* → HCl(g), at neighbouring atoms of two dimers in one row (Si–Cl and Si–H)"}, {"series": "recombinative desorption, as the site changes (reaction: Cl* + H* → HCl(g); crystal: Si; face: (001)-2×1; cover of the other sites: none; a guest atom: with one As atom just under the site)", "what_changes": "the site", "here": "at neighbouring atoms of two dimers in one row (Si–Cl and Si–H)"}, {"series": "recombinative desorption, as the cover of the other sites changes (reaction: Cl* + H* → HCl(g); crystal: Si; face: (001)-2×1; a guest atom: with one As atom just under the site; at neighbouring atoms of two dimers in one row (Si–Cl and Si–H))", "what_changes": "the cover of the other sites", "here": "none"}], "method": {"slab": "The slab has 7 atomic layers, and was built at the bulk's r²SCAN+rVV10 lattice constants. Its lowest two layers are held, as is the underside's ending of H. The top's reconstruction and cover were chosen, and weren't tested against others. For this record DFT relaxed all but the 64 held atoms of the slab's 146 (Si₁₁₁AsH₃₃Cl), in a periodic cell of 15.37 by 15.37 Å at 90° (2.36 nm²) that is 22.5 Å high.", "dft": "Plane-wave PAW DFT in our DFT code, with a cutoff of 510 eV (around which the plane waves fade out), the single k-point (0.25, 0.25), Gaussian smearing of 0.02 eV and a dipole correction. Each gas is one molecule in a box, at the same cutoff. Structures were converged on r²SCAN+rVV10's own forces, to 0.03 eV/Å unless a doubt says otherwise, by our optimiser, in which a learned potential only chooses the next point. Each energy is then a single point with a search for lower electronic states, magnetic ones included. The values in HSE06-D3(BJ), rev-vdW-DF2 and RPBE are such single points on r²SCAN+rVV10's structures, and not those methods' own minima or saddles. RPBE has no dispersion term, so can put a state that dispersion binds, as it does a large adsorbed molecule, far too high.", "search": "Paths were searched with the potential PET-MAD (PET-MAD-S 1.6, learned from r²SCAN without spin), with D3(BJ) added. From 1 choice of reacting atoms it relaxed 80 poses with the bonds half made, tried to climb from 1 of them to saddles, and drove the bonds from 10 other starts, and found 10 paths, repeats included. One of the lowest paths was then tried in DFT. A lower path, or another reaction altogether, may exist.", "zero_point_terms": "They are harmonic, from the vibrations of 9 atoms at and around the reacting bonds, with all the others held. Each is for r²SCAN+rVV10's own states, and needn't suit a method whose value is between others.", "warnings": "The optimiser's points go through the program's interface for dynamics, which can warn of a trajectory's energy whenever the search jumps to an unrelated structure. A real change of electronic state at a given structure shows against its single point, and is then listed as a doubt."}, "known_errors": ["This sort of step missed our check against measurements. Against 6 measured barriers to the desorption of H₂ from Si, Ge and diamond, and of HCl and HBr from Ge, with zero-point terms added and the lowest of our mechanisms for each, r²SCAN+rVV10 was off by 0.33 eV on average (15% of their mean size), and too high in 4. On the same structures the error was 0.34 eV (15%) in HSE06-D3(BJ), 0.43 eV (19%) in rev-vdW-DF2, 0.49 eV (21%) in RPBE. Of 8 differences over 0.3 eV between those cases, r²SCAN+rVV10 had the right sign in 8, and was off by 0.63 eV (39%) on average. Most of the references rest on desorption peaks with an assumed prefactor, and are uncertain by about 15%. The largest misses, on diamond, are each for one mechanism. ", "In 94 random steps of this kind, a second search with two to four times the tries found a path more than 0.1 eV lower, or one with no barrier, in 6, where barriers averaged 1.0 eV. Six slower ones hadn't ended, and neither search can find a mechanism that wasn't among its routes.", "On our structures, mostly of non-metals, VASP's single points repeated 133 of r²SCAN+rVV10's barriers to 0.008 eV on average (1% of their mean size), and 159 reaction energies to 0.012 eV (1%). A finer k-mesh moved such values by under 0.01 eV on average (under 1%), and by 0.17 eV at most.", "Energies are electronic ones, extrapolated to no smearing, with no zero-point, thermal or entropy terms and no spin–orbit coupling. They hold for this slab and coverage, and the slab's size wasn't varied for this case."], "reacting_bonds": {"site_and_mechanism": "the two groups join and leave", "bonds_to_form": ["Cl146–H145"], "bonds_to_break": ["Si15–H145"], "bonds_free_to_break_or_stay": ["Si11–Cl146"]}, "outcome": "No saddle was found. The atoms were dragged into the product's bonding, and fell out of it when they were let go. So as far as it was followed, the step needs only the rise to the products apart. The rest of the way to the gas wasn't calculated.", "values": [{"quantity": "rise with no saddle", "definition": "The energy of the products apart less that of the surface before the step. r²SCAN+rVV10 found no saddle on the way. The other methods didn't test for one.", "eV": {"r²SCAN+rVV10": 2.92, "HSE06-D3(BJ)": 2.89, "rev-vdW-DF2": 2.61, "RPBE": 2.28}, "agreement": "The slab's 3 methods with dispersion span 0.31 eV, or 11% of r²SCAN+rVV10's value.", "zero_point_term_to_add_eV": {"r²SCAN+rVV10": -0.08}}, {"quantity": "reaction energy", "definition": "The energy of the products apart less that of the surface before the step. It's negative where the step releases energy. The surface after is the lowest of 3 relaxed forms.", "eV": {"r²SCAN+rVV10": 2.92, "HSE06-D3(BJ)": 2.89, "rev-vdW-DF2": 2.61, "RPBE": 2.28}, "agreement": "The slab's 3 methods with dispersion agree on the sign, and span 0.31 eV, or 11% of r²SCAN+rVV10's value. RPBE, without dispersion, has the same sign as r²SCAN+rVV10.", "zero_point_term_to_add_eV": {"r²SCAN+rVV10": -0.08}}], "notes": ["HSE06-D3(BJ)'s values are less sure, since the program warned of the surface before the step and the surface after the step (dispersion reference change, gap may close)."], "states": {"about": "All of these are r²SCAN+rVV10's, unless a key names another method. An atom's number is its place in the cell, and a bonded neighbour is any atom within about 1.3 times the sum of the covalent radii, which at a saddle can be a mere contact. Energies count from the surface before the step, with any arriving gas far away. Stiff vibrations are the harmonic ones above 1300 cm⁻¹, of the atoms around the reacting bonds alone. Bader's charges are left out where their basins were doubtful, and on a slab with covalent bonds between like atoms, where their signs can mislead. Löwdin's are on another scale, and are too positive by the electrons that their orbitals miss, as their mean shows. Atoms' moments are Hirshfeld's. A slab's gap and edges are those of the whole thin slab at its k-points, surface states and underside included, so they aren't the material's own. Those points omit Γ, so they can overstate even the slab's gap, and serve only to compare states. Where a molecule has no bound empty level, its LUMO is a state of its box. The dipole is the whole cell's, and is positive where its positive end is on top.", "in_order": [{"state": "the surface before the step", "is": "a minimum", "energy_eV": 0.0, "lengths_Å": {"Cl146–H145": 4.0, "Si15–H145": 1.49, "Si11–Cl146": 2.08}, "stiff_vibrations_per_cm": [2175], "bonded_neighbours_Å": {"Si11": "Cl146 2.08, Si27 2.36, Si12 2.42, As23 2.43", "Si15": "H145 1.49, Si31 2.37, Si27 2.37, Si16 2.39", "H145": "Si15 1.49", "Cl146": "Si11 2.08"}, "loewdin_charges_e": {"Si11": 0.44, "Si15": 0.18, "H145": -0.03, "Cl146": -0.23, "mean of all atoms": 0.04}, "moments_muB": {"cell": 1.0, "Si16": 0.57}, "gap_eV": {"r²SCAN+rVV10": 0.4, "HSE06-D3(BJ)": 0.75}, "band_edges_from_the_vacuum_eV": {"r²SCAN+rVV10": {"highest_filled": -5.22, "lowest_empty": -4.81}, "HSE06-D3(BJ)": {"highest_filled": -5.36, "lowest_empty": -4.61}}, "dipole_e_Å": -0.46}, {"state": "the path's start", "is": "a minimum", "energy_eV": 0.0, "lengths_Å": {"Cl146–H145": 4.0, "Si15–H145": 1.49, "Si11–Cl146": 2.08}}, {"state": "the path's end", "is": "no minimum, but the point to which the atoms were dragged", "energy_eV": 2.77, "lengths_Å": {"Cl146–H145": 1.28, "Si15–H145": 3.54, "Si11–Cl146": 4.19}}, {"state": "the surface after the step", "is": "a minimum", "bonded_neighbours_Å": {"Si11": "Si12 2.37, Si27 2.41, As23 2.50", "Si15": "Si27 2.32, Si31 2.32, Si16 2.33"}, "loewdin_charges_e": {"Si11": -0.08, "Si15": 0.21, "mean of all atoms": 0.04}, "moments_muB": {"cell": 1.0, "Si12": 0.24, "Si7": 0.12, "Si15": 0.11}, "gap_eV": {"r²SCAN+rVV10": 0.23, "HSE06-D3(BJ)": 0.38}, "band_edges_from_the_vacuum_eV": {"r²SCAN+rVV10": {"highest_filled": -4.98, "lowest_empty": -4.75}, "HSE06-D3(BJ)": {"highest_filled": -4.93, "lowest_empty": -4.55}}, "dipole_e_Å": -0.38}, {"state": "the leaving gas", "is": "a molecule of HCl", "lengths_Å": {"Cl146–H145": 1.28}, "stiff_vibrations_per_cm": [2975], "bonded_neighbours_Å": {"H145": "Cl146 1.28", "Cl146": "H145 1.28"}, "loewdin_charges_e": {"H145": 0.28, "Cl146": -0.19, "mean of all atoms": 0.05}, "homo_lumo_gap_eV": {"r²SCAN+rVV10": 7.77, "HSE06-D3(BJ)": 8.29}}]}, "structures": {"about": "Positions in Å of the reacting groups and the atoms that hold them, with the vacuum along +z. The slab is periodic in its plane, so two bonded atoms may be printed a cell apart. The minima and saddles are r²SCAN+rVV10's.", "the path's start": "Si11 8.55 7.73 14.97; Si12 10.94 7.68 15.31; Si15 8.45 11.53 14.99; Si16 10.83 11.50 14.88; As23 7.82 5.75 13.76; Si27 7.81 9.61 13.76; Si31 7.79 13.43 13.76; H145 7.90 11.54 16.37; Cl146 7.51 7.59 16.77", "the surface after the step": "Si11 8.34 7.69 15.30; Si12 10.59 7.72 14.55; Si15 8.69 11.51 14.52; Si16 10.91 11.54 15.25; As23 7.81 5.81 13.74; Si27 7.81 9.50 13.80; Si31 7.80 13.54 13.81"}, "run_times": ["relaxations with the learned potential PET-MAD and D3(BJ) (146 atoms): 50 s on 8 vCPUs (Intel Xeon).", "r²SCAN+rVV10 relaxation in our DFT code, with the learned potential PET-MAD choosing the steps, 9 runs (144 to 148 atoms): 158 to 958 s each on 16 vCPUs (AMD EPYC, Intel Xeon).", "r²SCAN+rVV10 single point in our DFT code, with a search for lower electronic states, 10 runs (144 to 146 atoms): 138 to 582 s each on 16 vCPUs (AMD EPYC, Intel Xeon).", "search for the step's paths with the learned potential PET-MAD and D3(BJ) (146 atoms): 740 s on 16 vCPUs (AMD EPYC).", "r²SCAN+rVV10 search for saddles and their ends in our DFT code, with the learned potential PET-MAD choosing the steps (146 atoms): 4,441 s on 16 vCPUs (Intel Xeon).", "r²SCAN+rVV10 relaxation of a molecule in our DFT code, with the learned potential PET-MAD choosing the steps (2 atoms): 24 s on 8 vCPUs (AMD EPYC).", "r²SCAN+rVV10 single point of a molecule in our DFT code, with a search for lower electronic states (2 atoms): 24 s on 8 vCPUs (Intel Xeon).", "rev-vdW-DF2 single point of a molecule in our DFT code, with a search for lower electronic states (2 atoms): 16 s on 8 vCPUs (Intel Xeon).", "RPBE single point of a molecule in our DFT code, with a search for lower electronic states (2 atoms): 7 s on 8 vCPUs (Intel Xeon).", "HSE06-D3(BJ) single point of a molecule in our DFT code, with a search for lower electronic states (2 atoms): 16 s on 8 vCPUs (Intel Xeon).", "rev-vdW-DF2 single point in our DFT code, with a search for lower electronic states, 2 runs (144 to 146 atoms): 145 to 346 s each on 16 vCPUs (AMD EPYC, Intel Xeon).", "RPBE single point in our DFT code, with a search for lower electronic states, 2 runs (144 to 146 atoms): 123 to 154 s each on 16 vCPUs (AMD EPYC).", "HSE06-D3(BJ) single point in our DFT code, with a search for lower electronic states, 2 runs (144 to 146 atoms): 23 to 26 s each on one H200.", "r²SCAN+rVV10 force constants by finite differences in our DFT code, 2 runs (144 to 146 atoms): 1,364 to 1,485 s each on 16 vCPUs (AMD EPYC).", "r²SCAN+rVV10 force constants by finite differences in our DFT code (2 atoms): 32 s on 8 vCPUs (Intel Xeon)."]}